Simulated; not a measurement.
{"formula": "PtAu2In2Bi2", "space_group": "C2/m", "property": "optical response and colour of a metal", "method": {"name": "r²SCAN+rVV10", "program": "dft", "known_error": "In our tests on 21 metals, its reflectance near 633 nm missed the measured one by 4 percentage points in the median, but by 19 to 28 in copper, TiN and AuAl₂, and in an earlier test by 38 in VN."}, "notes": ["The spectrum is that of independent particles, without local fields or spin–orbit coupling. The free electrons' damping isn't calculated, but taken as 0.1 eV. The transitions between bands are smeared by 0.1 eV, and their lifetimes, which would smooth peaks and dips, are left out.", "A reflectance is a flat surface's at normal incidence, and the colour is that of its mirror reflection in daylight. They and ε are means over polarisations. The film is free-standing and has that mean ε, and the sunlight is AM1.5G. The sphere is far smaller than the wavelength, and a value for a range is a mean over photon energy.", "r²SCAN+rVV10 puts the filled d bands of Au too high, so any transitions from them begin too low, in a true metal by some tenths of an eV.", "The lowest plasmon is taken as the first energy at which ε₁ rises through zero with an ε₂ under 2, or under 5 if that zero is sharp. The strongest peak of energy loss can lie far higher. Over 8 eV ε₁ often grazes zero, so the plasmon can be many eV wide, and another zero could have counted. Its energy hasn't been tested against measurement."], "structure": {"cell": {"a": 13.316, "b": 4.298, "c": 6.861, "beta": 120.94}, "sites": [["Pt", "2a", 0, 0, 0], ["Au", "4i", 0.2493, 0, 0.2563], ["In", "4i", 0.386, 0, 0.7235], ["Bi", "4i", 0.1109, 0, 0.7496]], "relaxed_in": "r²SCAN+rVV10", "starting_structure": "a calculated one from the Alexandria database"}, "values": {"unscreened_plasma_energy_of_free_electrons_eV": 5.15, "least_unscreened_plasma_energy_over_polarisations_eV": 4.24, "polarisation_of_plasmon_and_onset": "in the direction in which the crystal conducts best", "lowest_plasmon_eV": 10.44, "interband_onset_eV": null, "reflectance_percent": {"450 nm": 67, "550 nm": 70, "633 nm": 69, "650 nm": 69}, "permittivity_at_633_nm": {"ε1": -12, "ε2": 29}, "interband_ε2": {"0.5 eV": 60, "0.75 eV": 66, "1 eV": 48, "1.25 eV": 41, "1.5 eV": 40, "2 eV": 28, "3 eV": 12, "5 eV": 5.0}, "plasmonic_quality_−ε1/ε2_at_633_nm": 0.41, "colour_CIELAB": {"L*": 87, "a*": -1, "b*": 2, "C*": 3}, "sunlight_absorbed_by_an_opaque_piece_percent": 31, "daylight_through_a_10_nm_film_percent": 17, "width_of_hyperbolic_range_eV": 0.0, "absorption_of_a_small_sphere_in_water_um2_per_um3": {"400 to 700 nm": 13, "700 to 1350 nm": 3.3}, "mean_interband_ε2_from_800_to_2500_nm": 51}, "ground_state": {"method": "r²SCAN+rVV10", "program": "dft", "energy_above_hull_meV_per_atom": 38, "magnetic_order": "none"}, "notes_on_the_results": {"notes": ["The free electrons' plasma energy is 5.15 eV (5.9 along b, 5.2 nearly perpendicular to the ab plane and 4.2 at 3° from a). The plasmon is given for light polarised in the direction in which the crystal conducts best. With the transitions between bands, the lowest plasmon lies at 10.44 eV, where that polarisation's ε₁ rises through zero and ε₂, with the free electrons' part, is 1.5.", "Up to 8 eV, the mean ε₂ of the transitions between bands has a local peak of 69 at 0.7 eV. For light polarised in the direction in which the crystal conducts best, the ε₂ of the transitions between bands is already over 1 at 0.3 eV, the lowest energy that is looked at, so no onset is given. A clear window, in which it stays under 1 just above the plasmon, is looked for only where the plasmon lies under 5 eV.", "At 633 nm, depending on the polarisation, the reflectance runs from 65 to 74%, a contrast of 8 points by the unrounded values.", "The absorption of a small sphere of it in water has no strong, clear peak between 0.5 and 5 eV, but rises to 102 μm² per μm³ by 5 eV. The sphere's plasmon needs ε₁ near −3.5 and a small ε₂.", "From 0.52 eV to 1.78 eV, ε₁ is negative for one polarisation and positive for another. But to count as hyperbolic it has to be larger in size than ε₂ in both, and no such range is 0.05 eV wide. Within that stretch it comes nearest at 0.74 eV, where ε is −36 + 58i at 3° from b and 11 + 55i at 13° from a.", "The remaining notes are on the crystal's structure and ground state.", "The crystal's relaxation began in space group P-1 with 7 atoms in the primitive cell, and ended within 0.03 Å of the higher symmetry of space group C2/m."]}, "run_times": {"this_property": ["r²SCAN+rVV10 single point with independent-particle optics (7 atoms, 420 k-points, 111 bands, k·p interpolation between the k-points): 84 s on 16 vCPUs (AMD EPYC)."]}}